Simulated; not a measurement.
{"formula": "K3La3SnS8", "space_group": "R-3m", "property": "relaxed structure and formation energy", "method": {"name": "r²SCAN+rVV10", "program": "dft"}, "notes": ["A learned potential took the relaxation's first steps, and DFT finished it. No distortion of lower symmetry was looked for, except any that an order of spins or orbitals brings, so the crystal may be unstable against one.", "The values with spin–orbit coupling rest on a further run, with no atom moved. All the others leave it out.", "The hull is built from a list of measured and predicted phases of these elements, in the same method. Most of those were relaxed by a learned potential and then loosely by DFT, which in a few left the potential's cell as it was.", "A label such as S1 counts that element's sites, in the structure's order.", "Our list of phases has no other structure of this formula, so none was compared.", "The gap in r²SCAN+rVV10 is typically 20 to 30% too narrow, by our tests."], "values": {"formation_energy_eV_per_atom": -1.818, "energy_above_hull_meV_per_atom": 65, "cohesive_energy_eV_per_atom": 4.72, "band_gap_eV": 1.2, "gap_is_direct": true, "least_direct_gap_eV": 1.2, "density_g_per_cm3": 3.41, "volume_Å3_per_atom": 29.5, "magnetic_order": "none", "formation_energy_with_spin_orbit_eV_per_atom": -1.818, "band_gap_with_spin_orbit_eV": 1.16, "least_direct_gap_with_spin_orbit_eV": 1.16, "dimensions_of_bonding": 3, "is_polar": false, "nearest_neighbours_Å": {"Sn–S": 2.62, "La–S": 2.86, "K–S": 3.2}, "neighbours": {"K": "6 S (4 at 3.20 and 2 at 3.21 Å) [KS₆ octahedron, angles 72 to 108°]", "La": "6 S (2 at 2.86 and 4 at 2.92 Å) [LaS₆ octahedron, angles 77 to 103°]", "Sn": "6 S at 2.62 Å [SnS₆ octahedron]", "S1": "3 La at 2.86 Å and 3 K at 3.21 Å", "S2": "1 Sn at 2.62 Å, 2 La at 2.92 Å and 2 K at 3.20 Å"}, "lowest_mixture_of_other_formulas": [{"formula": "KLaS2", "space_group": "R-3m", "share_of_atoms": 0.533, "formation_energy_eV_per_atom": -2.205, "structure_is_from": "the Materials Project"}, {"formula": "La2SnS5", "space_group": "Pbam", "share_of_atoms": 0.267, "formation_energy_eV_per_atom": -1.824, "structure_is_from": "the Materials Project"}, {"formula": "K2SnS3", "space_group": "P-1", "share_of_atoms": 0.2, "formation_energy_eV_per_atom": -1.102, "structure_is_from": "the Materials Project"}], "energy_above_that_mixture_meV_per_atom": 65}, "structure": {"cell": {"a": 8.324, "c": 22.122}, "sites": [["K", "9d", 0.5, 0, 0.5], ["La", "9e", 0.5, 0, 0], ["Sn", "3a", 0, 0, 0], ["S", "6c", 0, 0, 0.2629], ["S", "18h", 0.151, 0.849, 0.0662]], "relaxed_in": "r²SCAN+rVV10", "before_relaxation": {"source": "a calculated one from the Alexandria database", "space_group": "R-3m", "cell": {"a": 8.376, "c": 22.493}, "sites": [["K", "9d", 0.5, 0, 0.5], ["La", "9e", 0.5, 0, 0], ["Sn", "3a", 0, 0, 0], ["S", "6c", 0, 0, 0.2646], ["S", "18h", 0.1519, 0.8481, 0.0653]]}}, "notes_on_the_results": {"notes": ["Through its 6 S, La shares edges with 4 La and 2 Sn. Through its 6 S, Sn shares edges with 6 La. That count leaves out K.", "The formation energy is relative to bcc K, double hcp La, grey Sn and orthorhombic S₈.", "No moments survive from a start with parallel spins.", "The band gap is direct, at Γ."], "on_the_method": {"known_error": "On compounds with a large volume per atom in our tests, it missed measured formation enthalpies by 0.06 eV per atom and volumes by 1.7% on average. Its competing phases and elements may have used any of our builds. Put on one zero, their energies agreed within 0.13 meV per atom in nine of ten, but about one magnetic run in fifty ended in another state."}}, "run_times": {"relaxation_and_ground_state": ["The learned potential PET-MAD, first guess at the structure, which DFT may not use (15 atoms): 12 s on 4 vCPUs (AMD EPYC).", "r²SCAN+rVV10 single point, 3 runs (15 atoms): from 10 s (16 k-points) to 25 s (108 k-points) on 4 vCPUs (Intel Xeon), summing to 57 s.", "r²SCAN+rVV10 relaxation (15 atoms, 25 k-points, 5 steps): 14 s on 16 vCPUs (Intel Xeon).", "r²SCAN+rVV10 single point with band energies (15 atoms, 25 k-points, bands at 35 k-points): 10 s on 16 vCPUs (AMD EPYC).", "r²SCAN+rVV10 single point with band energies (15 atoms, 25 k-points, bands at 3 k-points): 14 s on 4 vCPUs (Intel Xeon).", "r²SCAN+rVV10+SOC single point with band energies (15 atoms, 16 k-points, bands at 7 k-points): 29 s on 16 vCPUs (Intel Xeon).", "Together these used 20 vCPU-minutes."]}}